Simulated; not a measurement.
{"formula": "Li2ZnSnSe4", "space_group": "Pc", "property": "the band gap in LAK, TASK, mTASK or HLE17, semilocal stand-ins for a hybrid", "method": {"name": "a meta-GGA made for gaps, starting from the crystal as relaxed in r²SCAN", "program": "VASP 6.6.1", "settings": {"functional": "TASK"}, "run_in": "TASK", "in_general": "Each meta-GGA is self-consistent on the ground state's structure and magnetic order, without spin–orbit coupling. In our tests against measured gaps, mean errors for s–p semiconductors and wide-gap insulators were: TASK +0.1 and −0.5 eV, mTASK +0.4 and +0.5, LAK −0.2 and −2.4, HLE17 −0.3 and −1.7, and r²SCAN −0.6 and −2.5. All were low for oxides with empty d shells, and TASK averaged −0.7 in oxides and fluorides. VASP gives the levels, and our own scripts find the band edges. Any check in GPAW calls Libxc through a wrapper of our own for LAK and HLE17, and makes some of its PAW files afresh."}, "structure": {"cell": {"a": 6.732, "b": 7.068, "c": 10.738, "beta": 128.78}, "sites": [["Li", "2a", 0, 0.1598, 0], ["Li", "2a", 0.2534, 0.335, 0.755], ["Zn", "2a", 0.7475, 0.3249, 0.2509], ["Sn", "2a", 0.4995, 0.1729, 0.5028], ["Se", "2a", 0.1166, 0.1822, 0.4982], ["Se", "2a", 0.382, 0.3277, 0.2515], ["Se", "2a", 0.6275, 0.1673, 0.0086], ["Se", "2a", 0.8689, 0.3455, 0.7507]], "relaxed_in": "r²SCAN", "starting_structure": "a measured one from the Crystallography Open Database"}, "values": {"band_gap_in_TASK_in_eV": 2.73, "excess_of_the_least_direct_gap_over_the_band_gap_in_TASK_in_eV": 0}, "notes_on_the_results": {"notes": ["Band gap in TASK, by VASP, on the structure that r²SCAN gave: 2.73 eV, direct, at Γ.", "Band gap in r²SCAN itself, by our DFT code in the ground state: 2.07 eV, direct, at Γ."]}, "run_times": {"this_calculation": ["VASP, TASK ground state and band-edge search (16 atoms, 36 k-points): 5.2 min on 16 vCPUs (AMD EPYC)."]}}